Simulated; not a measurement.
{"formula": "TiSnO3", "space_group": "P2_1/m", "property": "point defect", "of": {"defect": "interstitial Sn"}, "method": {"name": "r²SCAN+rVV10 supercell at one k-point, searched from several starting structures in PBEsol, relaxed in VASP, given its energies by single points in our DFT code, corrected for its size, and set against HSE06's band edges", "program": "VASP 6.6.1 for the supercells' structures, with our DFT code for their energies, our DFT code for the band edges and the permittivity, and pydefect 0.10.1 for the correction", "known_error": "This sort of defect wasn't checked systematically, but donors' levels deeper than 0.1 eV were 0.4 eV from measured ones on average, and anion vacancies' 0.6 eV; formation energies were 0.5 eV off for Schottky and Frenkel pairs, nearly all in halides, and a like calculation of neutral oxygen vacancies was 0.8 eV off. All those tests but the oxygen vacancies' had VASP's energies for the supercells, and not our DFT code's. The cells weren't relaxed again in our DFT code, which would usually change the energies only slightly. A capture's relaxation and emission peak are more sensitive to that."}, "notes": ["The remaining notes are on the crystal's structure and ground state.", "The gap in r²SCAN+rVV10 is typically 20 to 30% too narrow, by our tests."], "caution": "Some of these results are doubtful; see the notes after them.", "structure": {"cell": {"a": 6.151, "b": 3.658, "c": 6.702, "beta": 111.4}, "sites": [["Ti", "2e", 0.0178, 0.25, 0.1936], ["Sn", "2e", 0.4196, 0.25, 0.7225], ["O", "2e", 0.0532, 0.25, 0.902], ["O", "2e", 0.3091, 0.25, 0.3865], ["O", "2e", 0.8059, 0.25, 0.3269]], "relaxed_in": "r²SCAN+rVV10", "starting_structure": "a calculated one from the Alexandria database"}, "values": {"host_band_gap_eV": 3.09, "stable_charges": [4, 2, 1, 0], "further_charges_may_be_stable": true, "transition_levels": [{"charges": "+4/+2", "above_valence_band_eV": 1.1, "below_conduction_band_eV": 1.99}, {"charges": "+2/+1", "above_valence_band_eV": 1.92, "below_conduction_band_eV": 1.17}, {"charges": "+1/0", "above_valence_band_eV": 2.26, "below_conduction_band_eV": 0.82}], "formation_energy_with_fermi_level_at_valence_band_top_eV": {"+4": -2.01, "+3": -0.79, "+2": 0.19, "+1": 2.11, "0": 4.37}, "formation_energy_with_fermi_level_in_mid_gap_eV": 3.27, "growth_for_these_energies": {"favours_the_defect": "most", "chemical_potentials_from_elements_at_0_K_eV": {"Sn": 0.0}, "in_equilibrium_with": ["the phases into which the crystal would decompose, in its place", "elemental Sn"]}, "unpaired_electrons": {"+4": 0, "+2": 0, "+1": 1, "0": 0}, "capture_of_a_carrier": {"charge_before": 4, "captures": "electron", "zero_phonon_line_eV": 1.87, "relaxation_energy_eV": null, "mean_phonon_energy_meV": null, "huang_rhys_factor": null, "classical_barrier_to_nonradiative_capture_eV": null, "emission_peak_if_radiative_eV": null, "emission_width_at_300_K_eV": null}}, "ground_state": {"method": "r²SCAN+rVV10", "program": "our DFT code", "energy_above_hull_meV_per_atom": 68, "magnetic_order": "none"}, "notes_on_the_results": {"notes": ["Charges from +4 to 0 were calculated, in a supercell of 60 atoms whose images lie 9.6 Å apart. There, at one mean-value k-point, away from Γ, VASP relaxed a range of defect structures with PBEsol, and then, with r²SCAN+rVV10, the best at each charge that the defect held. A relaxation stops, often at its first step in the second functional, once it is predicted to gain under 4 meV more in the first or 8 meV in the second, and that gain is counted. One that runs out of steps may have up to 50 meV left. The size correction (after Kumagai and Oba) uses a static permittivity of 11 to 38 by axis.", "Aligned by the mean electrostatic potential, HSE06's valence-band top lies 0.28 eV below r²SCAN+rVV10's, and its conduction-band bottom 0.60 eV above r²SCAN+rVV10's, whose gap is 2.20 eV with the supercell's settings. These values leave out spin–orbit coupling, which hardly changes the ground state's gap. Unless it is said below, a deep level stays put while those edges move, so its depth changes by that edge's shift.", "The formation energies and levels are from single points in our DFT code with r²SCAN+rVV10, at the same k-point, on the structures that VASP relaxed: the perfect cell's and the defect's at charges of +4, +3, +2, +1 and 0. The elements' energies are our DFT code's too, as the chemical potentials are. The structures, the spins, the orbitals that decide which states count and the relaxation that follows a capture are VASP's. So are r²SCAN's own gap and band edges above, and the energy by which the perfect crystal traps a carrier, which therefore compares only roughly with the energies here. The further structures were compared by VASP's energies too.", "The level (+4/+2) takes more than one electron at once (negative U), and there the charge +3 lies 0.12 eV higher.", "At a charge of +2, it has 3 O at 2.11 to 2.33 Å, and one Ti atom has moved 2.2 Å away from it. At a charge of +1, with one unpaired electron and 74% of the atoms' spin on two Ti, it has 3 O at 2.10 to 2.29 Å, and one Ti atom has moved 2.1 Å away from it. At a charge of +4, it has 4 O at 1.99 to 2.23 Å, and one Ti atom has moved 1.8 Å away from it. At a charge of 0, it has 3 O at 2.07 to 2.51 Å, and one Ti atom has moved 2.0 Å away from it.", "These energies put the crystal 68 meV per atom above its competing phases of other formulas, so it is taken as level with them, which narrows the chemical potentials' range or fixes them.", "At a charge of +4 the defect can capture an electron from the conduction-band bottom, which frees 1.87 eV. The energy that the atoms then give to phonons is uncertain, since before they move the captured carrier may lie partly in a band, so it isn't given, and nor is what follows from it. Any error in HSE06's gap passes into these energies. This capture is at the level (+4/+3), 1.22 eV above the valence-band top and 1.87 eV below the conduction-band bottom. That isn't among the levels above, since the state at a charge of +3 misses being stable by 0.12 eV where it comes nearest. In that state, with one unpaired electron and 51% of the atoms' spin on four Sn, it has 3 O at 2.12 to 2.50 Å, and 2 Sn atoms have moved 0.7 Å away from it. The electron is taken from its band's edge, though by this method it first traps itself in this crystal, by 0.47 eV, which would lower the zero-phonon line by as much.", "No run was made at a negative charge, since the search stops where PBEsol shows no level of the defect's own for more electrons, so such a state isn't ruled out. Its structures include those of a second search, for the crystal's doping limits, which chooses its own starting structures and charges. That search found the best at a charge of +3. Each of those new best structures, as PBEsol had it, was also relaxed at the charges beside its own, which gave no clearly lower state in which the defect holds its charge. Such a structure was kept in place of the first search's only if r²SCAN+rVV10 put it over 0.05 eV lower, both with and without the size correction and the band edges' moves. As a check on the capture, its final charge was relaxed in r²SCAN+rVV10 from the initial charge's structure. It ended in another structure, 0.26 eV above the state that is counted, or 0.16 eV above it with the size correction.", "O₂ is taken as no richer than at 1000 K and 1 bar, and all else is at 0 K. With the Fermi level less than 0.50 eV above the valence-band top its energy is below zero, so it would form until it had pushed the Fermi level back. No growth is in equilibrium with so unstable a crystal. Its own atoms' chemical potentials are on average 0.07 eV higher than those that are used, and one element's may be many times that, which would shift the formation energies, but not the levels.", "The size correction reaches 2.2 eV, so the energy at a charge of +4 and +3 is less sure. Each charge's spin was chosen at a k-point that splits degenerate levels, and in PBEsol unless another came close there, so a higher one may be the true one. Only its likeliest places were calculated, so a lower one may have been missed. At a charge of +2, +1 and 0 it has pushed one Ti so far that it may have taken that atom's site, and left that atom as the interstitial. The two may then cost less apart. Only the nearest neighbours are listed, so longer bonds may be left out. In such a compound of Ti, HSE06's gap may be too wide as well as too narrow, and the levels' depths err with it. The edges' error also passes into the formation energies of charged states, and of those with a shallow or localised carrier.", "The remaining notes are on the crystal's structure and ground state.", "Another structure of this formula, one from the Materials Project in space group R-3, lies 41 meV per atom below the crystal."]}, "run_times": {"this_property": ["Our DFT code, r²SCAN single point, 2 runs (10 atoms): 5 s (80 k-points) and 7 s (270 k-points) on 4 vCPUs (AMD EPYC).", "Our DFT code, r²SCAN single point with band energies, 2 runs (10 atoms, 80 k-points): 5 s (bands at 19 k-points) and 9 s (bands at 138 k-points) on 4 vCPUs (AMD EPYC).", "Our DFT code, HSE06 single point with band energies (10 atoms, 80 k-points, bands at 5 k-points): 61 s on 16 vCPUs (AMD EPYC).", "Our DFT code, r²SCAN single point with band energies (10 atoms, 128 k-points, bands at 4 k-points): 8 s on 4 vCPUs (AMD EPYC).", "Our DFT code, r²SCAN DFPT Γ-point phonons, permittivity and Born charges with their ground state (10 atoms, 96 k-points, further k-points of its own for the field's response): 33 s on 16 vCPUs (Intel Xeon).", "pydefect, finite-size charge corrections, 31 runs: 2 to 5 s each on 4 vCPUs, summing to 76 s.", "Our DFT code, r²SCAN+rVV10 single point, 6 runs (1 k-point): from 32 s (61 atoms, charged cell) to 63 s (61 atoms, spin-polarised, charged cell) on 4 vCPUs (Intel Xeon), summing to 4.0 min.", "Our DFT code, r²SCAN+rVV10 single point with band energies (10 atoms, 128 k-points, bands at 4 k-points): 17 s on 4 vCPUs (Intel Xeon).", "A calculation may also rest on runs that weren't added for it.", "Its runs, timed or not, include those on the perfect crystal, and any on an element, but not those behind its hull of competing phases."]}}